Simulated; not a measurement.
{"formula": "GeAt2", "space_group": "R-3m", "property": "spin–orbit splittings at the band edges", "method": {"name": "r²SCAN with spin–orbit coupling", "program": "dft", "known_error": "In our tests on 11 semiconductors with no atom heavier than tellurium, r²SCAN's split-off energies were typically 5% under the measured ones (in Carrier and Wei, arXiv:cond-mat/0403409), while its gaps are usually too narrow, and its spin splittings have had only one test against measurement (Sakano et al., arXiv:1205.3005)."}, "notes": ["The bands, and so the gap, were made self-consistent with spin–orbit coupling, with no atom moved.", "The crystal has an inversion, which with time reversal keeps every level twofold, so no band's spins are split.", "Coordinates of k are in the reciprocal axes of the conventional cell.", "The remaining notes are on the crystal's structure and ground state.", "Nearly all the compounds of At from which the hull is built are copies of like elements' compounds, so a missing competing phase is likelier than usual.", "Spin–orbit coupling, left out unless a result names it, is strong in At. In our r²SCAN tests it raised four astatides' formation energies by 0.2 eV per At atom, lowered KAtF₄'s by as much, and narrowed the astatides' gaps by up to 0.9 eV.", "The gap in r²SCAN+rVV10 is typically 20 to 30% too narrow, by our tests.", "With spin–orbit coupling a gap in r²SCAN+rVV10 is usually too narrow, so it needn't be nearer the real one than the gap without."], "structure": {"cell": {"a": 4.309, "c": 21.278}, "sites": [["Ge", "3a", 0, 0, 0], ["At", "6c", 0, 0, 0.2479]], "relaxed_in": "r²SCAN+rVV10", "starting_structure": "a guess, made by putting other elements into another crystal's structure, with its cell estimated from like compounds, by learned potentials and a fit to DFT's volumes"}, "values": {"r²SCAN_gap_without_the_coupling_eV": 1.48, "r²SCAN_gap_with_the_coupling_eV": 0.91, "valence_top_at": "zone-boundary point k = (0, 0, 1.5)", "conduction_bottom_at": "zone-boundary point k = (0, 0, 1.5)", "valence_spin_splitting_meV": 0, "valence_spin_splitting_coefficient_α_eV_Å": 0, "conduction_spin_splitting_meV": 0, "conduction_spin_splitting_coefficient_α_eV_Å": 0}, "ground_state": {"method": "r²SCAN+rVV10", "program": "dft", "energy_above_hull_meV_per_atom": 0, "magnetic_order": "none"}, "notes_on_the_results": {"notes": ["Without the coupling, neither edge is a threefold level that lies clear of the other bands, so no split-off energy is given."]}, "run_times": {"this_property": ["r²SCAN single point, 2 runs (3 atoms): 4 s (108 k-points) and 8 s (392 k-points) on 4 vCPUs (Intel Xeon).", "r²SCAN single point with band energies, 3 runs (3 atoms, 108 k-points): from 4 s (bands at 11 k-points) to 8 s (bands at 68 k-points) on 4 vCPUs (Intel Xeon), summing to 17 s.", "r²SCAN+SOC single point with band energies (3 atoms, 108 k-points, with a search for the band edges over many further k-points): 62 s on 4 vCPUs (Intel Xeon).", "Together these used 6.1 vCPU-minutes."]}}